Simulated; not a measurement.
{"formula": "BeSiN2", "space_group": "Pna2_1", "property": "thermal expansion", "method": {"name": "the quasi-harmonic approximation to first order (Grüneisen's relation), by finite displacements in r²SCAN", "program": "The DFT code for the forces and stresses, with our own scripts for the phonons and their sums", "known_error": "In our test of r²SCAN on 31 insulators without moments, mostly simple and all bonded in three dimensions, the mean coefficient near 300 K was typically 9% from the measured one, and nine in ten were within 20%, while the seven whose axes were compared, all uniaxial, were typically 1 × 10⁻⁶/K off along an axis and 4 at worst, which a crystal that expands more may exceed."}, "notes": ["The phonons are frozen waves at 4 special wavevectors, in supercells of up to 32 atoms, with the crystal pulled and pushed by up to 0.8%.", "The modes and the stiffness are kept as at 0 K, so above 300 K a real crystal's coefficient usually rises further than these do.", "The full quasi-harmonic approximation, which lets the crystal soften as it swells and here, as a simplification, takes each frequency as a straight line in the strain, tends to overshoot in insulators.", "The listed modes are at the volume of 0 K, and their Grüneisen parameters are for pressure from all sides. A single mode's is less sure than a group's, above all at a low frequency.", "Left out are defects, melting and other changes of phase, and any anharmonicity beyond the modes' shift with strain.", "A mean coefficient is over the directions, and at one temperature unless a range is named. The bulk moduli are Reuss's bound. Those at 0 and 300 K are the static lattice's at those temperatures' volumes, so they have only the softening that comes from swelling. The modes are grouped by frequency, and their Grüneisen parameters are weighted by heat capacity. Those, the thermal pressures and any compliances are at the volume of 0 K with zero-point motion, and the mean coefficient is the thermal pressure over three times the modulus there.", "Wavevectors q are in the reciprocal axes of the conventional cell.", "The remaining notes are on the crystal's structure and ground state.", "The gap in r²SCAN is typically 20 to 30% too narrow, by our tests."], "caution": "Some of these results are doubtful; see the notes after them.", "structure": {"cell": {"a": 4.971, "b": 5.741, "c": 4.673}, "sites": [["Be", "4a", 0.083, 0.1253, 0], ["Si", "4a", 0.0851, 0.6251, -0.0003], ["N", "4a", 0.0847, 0.1281, 0.3795], ["N", "4a", 0.0791, 0.6221, 0.374]], "relaxed_in": "r²SCAN", "starting_structure": "a measured one from the Crystallography Open Database"}, "values": {"mean_linear_expansion_at_300_K_1e-6_per_K": 3.5, "expansion_by_axis_at_300_K_1e-6_per_K": {"a": 3.3, "b": 4.2, "c": 3.1}, "thermal_pressure_by_axis_at_300_K_MPa_per_K": {"a": 2.4, "b": 2.6, "c": 2.2}, "compliances_at_0_K_per_TPa": {"S11": 2.09, "S22": 2.27, "S33": 1.96, "S12": -0.49, "S13": -0.23, "S23": -0.25}, "mean_linear_expansion_by_temperature_1e-6_per_K": {"100 K": null, "200 K": 1.8, "300 K": 3.5, "400 K": 4.8, "500 K": 5.5, "700 K": 6.4, "1000 K": 6.9, "1300 K": 7.1}, "mean_linear_expansion_from_300_to_1000_K_1e-6_per_K": 5.9, "fully_quasi_harmonic_expansion_at_300_K_1e-6_per_K": 3.6, "mean_gruneisen_parameter_at_300_K": 0.96, "mean_frequency_by_third_of_the_modes_cm-1": {"lowest": 386, "middle": 631, "highest": 863}, "gruneisen_parameter_by_third_of_the_modes": {"lowest": 0.6, "middle": 1.5, "highest": 1.1}, "part_of_mean_expansion_by_third_of_the_modes_1e-6_per_K": {"lowest": 1.0, "middle": 1.8, "highest": 0.7}, "thermal_pressure_at_300_K_MPa_per_K": 2.4, "zero_point_swelling_percent_of_volume": 1.06, "volume_at_300_K_Å3_per_atom": 8.43, "density_at_300_K_g_per_cm3": 3.21, "static_bulk_modulus_GPa": 236, "bulk_modulus_at_0_K_GPa": 228, "bulk_modulus_at_300_K_GPa": 227, "heat_capacity_at_constant_pressure_at_300_K_J_per_K_mol_atoms": 12.8, "specific_heat_at_300_K_J_per_g_K": 0.785, "calculated_wavevectors": [{"at": "q = (0, 1/2, 0)", "percent_of_zone": 25.0, "modes_as_cm-1_and_gruneisen_parameter": [[204, 0.42], [204, 0.42], [217, 0.48], [217, 0.48], [304, 1.12], [304, 1.12], [413, 0.3], [413, 0.3], [445, 0.41], [445, 0.41], [452, 0.46], [452, 0.46], [499, 0.62], [499, 0.62], [530, 0.61], [530, 0.61], [555, 1.08], [555, 1.08], [595, 1.11], [595, 1.11], [618, 2.05], [618, 2.05], [626, 2.12], [626, 2.12], [634, 1.42], [634, 1.42], [644, 2.05], [644, 2.05], [675, 1.26], [675, 1.26], [699, 1.25], [699, 1.25], [737, 1.33], [737, 1.33], [762, 1.05], [762, 1.05], [794, 1.12], [794, 1.12], [847, 1.05], [847, 1.05], [883, 1.03], [883, 1.03], [891, 0.95], [891, 0.95], [906, 0.9], [906, 0.9], [1036, 0.84], [1036, 0.84]]}, {"at": "q = (1/2, 1/2, 0)", "percent_of_zone": 25.0, "modes_as_cm-1_and_gruneisen_parameter": [[266, 0.45], [266, 0.45], [274, 0.61], [274, 0.61], [337, 0.31], [337, 0.31], [358, 0.46], [358, 0.46], [418, 1.01], [418, 1.01], [442, 0.42], [442, 0.42], [505, 0.54], [505, 0.54], [520, 0.81], [520, 0.81], [571, 0.55], [571, 0.55], [579, 0.6], [579, 0.6], [613, 2.38], [613, 2.38], [618, 2.14], [618, 2.14], [640, 1.71], [640, 1.71], [650, 1.73], [650, 1.73], [664, 1.43], [664, 1.43], [687, 1.44], [687, 1.44], [734, 1.38], [734, 1.38], [759, 1.14], [759, 1.14], [796, 1.16], [796, 1.16], [826, 0.91], [826, 0.91], [882, 0.98], [882, 0.98], [894, 1.04], [894, 1.04], [969, 0.84], [969, 0.84], [1011, 0.84], [1011, 0.84]]}, {"at": "q = (0, 1/2, 1/2)", "percent_of_zone": 25.0, "modes_as_cm-1_and_gruneisen_parameter": [[275, 0.54], [275, 0.54], [298, 0.84], [298, 0.84], [344, -0.02], [344, -0.02], [375, 0.45], [375, 0.45], [388, 0.83], [388, 0.83], [399, 0.51], [399, 0.51], [464, 0.8], [464, 0.8], [515, 0.62], [515, 0.62], [560, 1.05], [560, 1.05], [566, 0.88], [566, 0.88], [601, 2.08], [601, 2.08], [621, 2.06], [621, 2.06], [645, 1.82], [645, 1.82], [663, 1.81], [663, 1.81], [699, 1.41], [699, 1.41], [732, 1.32], [732, 1.32], [740, 1.26], [740, 1.26], [781, 0.95], [781, 0.95], [802, 0.96], [802, 0.96], [867, 1.05], [867, 1.05], [878, 0.93], [878, 0.93], [889, 1.03], [889, 1.03], [962, 0.86], [962, 0.86], [1003, 0.81], [1003, 0.81]]}, {"at": "q = (1/2, 1/2, 1/2)", "percent_of_zone": 25.0, "modes_as_cm-1_and_gruneisen_parameter": [[319, 0.34], [319, 0.34], [328, 0.54], [328, 0.54], [344, 0.64], [344, 0.64], [361, 0.81], [361, 0.81], [419, 0.4], [419, 0.4], [423, 0.37], [423, 0.37], [447, 0.79], [447, 0.79], [466, 0.76], [466, 0.76], [552, 1.06], [552, 1.06], [558, 0.96], [558, 0.96], [613, 2.18], [613, 2.18], [620, 1.93], [620, 1.93], [638, 1.84], [638, 1.84], [661, 1.25], [661, 1.25], [672, 1.36], [672, 1.36], [705, 1.58], [705, 1.58], [743, 1.3], [743, 1.3], [766, 1.34], [766, 1.34], [843, 1.04], [843, 1.04], [861, 1.01], [861, 1.01], [900, 0.92], [900, 0.92], [913, 0.87], [913, 0.87], [968, 0.85], [968, 0.85], [988, 0.81], [988, 0.81]]}]}, "measured": ["Measured: density 3.24 g/cm³ (298 K, X-ray).", "Measured: volume 8.36 Å³/atom (diffraction)."], "ground_state": {"method": "r²SCAN", "program": "dft", "energy_above_hull_meV_per_atom": 0, "magnetic_order": "none"}, "notes_on_the_results": {"notes": ["As a check, a set that samples the zone more coarsely (one special wavevector, in a supercell of 32 atoms) gives a mean coefficient of 3.6 × 10⁻⁶/K and a mean Grüneisen parameter of 0.97. Along an axis the two sets' coefficients differ by up to 0.3 × 10⁻⁶/K. Both sets were chosen by the learned potentials PET-OMAD and PET-MAD, which give 3.6 and 3.9 × 10⁻⁶/K for the mean coefficient, on structures that the potentials relaxed and DFT didn't.", "At 100 K these wavevectors give a mean coefficient of 0.2 × 10⁻⁶/K, which may be far off and isn't counted as a result, since they stand poorly for the lowest modes.", "In the coarser set of wavevectors, the Grüneisen parameters of the groups of modes differ by up to 0.02, and their mean frequencies by up to 1%.", "Modes with a negative Grüneisen parameter cancel under 1% of what the rest adds to the mean coefficient. In the coarser set that share is 0%.", "In DFT the crystal has no imaginary mode at the wavevectors that were calculated for these numbers, near the volume that zero-point motion gives it. It is stable throughout the zone in the learned potentials PET-OMAD, PET-MAD and PET-OMat, on structures that the potentials relaxed and DFT didn't.", "A separate calculation of its harmonic spectrum, by frozen waves, found no imaginary mode at its own wavevectors."]}, "run_times": {"this_property": ["The learned potential PET-OMAD, relaxation, and quasi-harmonic phonons in supercells (16-atom unit cell): 3.6 min on 4 vCPUs (AMD EPYC).", "The learned potential PET-MAD, relaxation, and quasi-harmonic phonons in supercells (16-atom unit cell): 4.7 min on 4 vCPUs (AMD EPYC).", "The learned potential PET-OMat, relaxation, and quasi-harmonic phonons in supercells (16-atom unit cell): 3.5 min on 4 vCPUs (AMD EPYC).", "r²SCAN single point, 38 runs (16 atoms, 160 k-points): 7 to 13 s each on 4 vCPUs (AMD EPYC), summing to 6.3 min.", "r²SCAN single point, 294 runs (32 atoms): from 5 s (36 k-points) to 13 s (45 k-points) on 16 vCPUs (AMD EPYC), summing to 40 min.", "Together these used 12 vCPU-hours."]}}